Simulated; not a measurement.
{"formula": "Cr2TaSe6", "space_group": "C2/m", "property": "orbital make-up of the electronic states", "method": {"name": "r²SCAN+rVV10, with Löwdin's projections of the states", "program": "our DFT code", "known_error": "In our tests on 61 crystals, our DFT code and VASP agreed within 0.05 eV on a centre and 1 point on a share nine times in ten, but another choice of orbitals often changes a share by 10 to 60% of itself, and typically moves a centre by 0.1 eV, or by 0.3 for an early metal's d and 0.7 for a metal's p."}, "notes": ["Our DFT code projects the states on free atoms' orbitals, made orthogonal by Löwdin's method, and our own script averages over energy, so counts and shares are approximate.", "A shell's centre is the mean energy of the middle 80% of its filled states, over all its element's atoms, and its marks are the means around their 10% and 90% points. Its count includes its share of the bonds, so a formally empty shell has one too.", "Energies are from the Fermi level, and states are counted down to −17 eV. A shell may have gaps between its marks, so its centre is a mean and needn't be a level. Weight in a distant band can pull a mark far out, and the centre too.", "Densities of states are of both spins, and are converged to about 5%, except beside narrow peaks and in dips. Those at the Fermi level are averaged over about 0.1 eV, so beside a steep edge they take in its tail.", "The rest of the states lies in shells that aren't named, such as most elements' outer s, or in no orbital, as between the atoms. Most metals' empty p shells aren't projected on, so their neighbours' counts and shares take in part of that weight.", "These states are calculated without spin–orbit coupling, which would split Se 4p and Ta 5d.", "The remaining notes are on the crystal's structure and ground state.", "Without a U, r²SCAN+rVV10 can turn an insulating sulfide or selenide with moments into a metal, as r²SCAN did GaV₄S₈ in our tests, though most such metals had no gap in HSE06 either.", "r²SCAN+rVV10 can give a metal moments that are too large, or that the real one lacks, and can choose the wrong order."], "caution": "The crystal's structure or ground state is in some doubt; see the notes after the results.", "structure": {"cell": {"a": 15.904, "b": 3.531, "c": 7.401, "beta": 107.54}, "sites": [["Cr", "4i", 0.3351, 0, 0.6712], ["Ta", "2a", 0, 0, 0], ["Se", "4i", 0.168, 0, 0.0879], ["Se", "4i", 0.1712, 0, 0.572], ["Se", "4i", 0.5015, 0, 0.747]], "relaxed_in": "r²SCAN+rVV10", "starting_structure": "a calculated one from the Alexandria database"}, "values": {"filled_shells": {"Cr 3d": {"electrons_per_atom": 4.8, "centre_eV": -1.98, "lower_mark_eV": -4.8, "upper_mark_eV": -0.6}, "Ta 5d": {"electrons_per_atom": 3.7, "centre_eV": null, "lower_mark_eV": null, "upper_mark_eV": -1.1}, "Se 4p": {"electrons_per_atom": 4.4, "centre_eV": -2.79, "lower_mark_eV": -4.8, "upper_mark_eV": -0.8}}, "states_at_the_fermi_level_per_eV_per_atom": 0.33, "mean_states_per_eV_per_atom_in_ranges_from_the_fermi_level": {"−1.5 to 0 eV": 0.76, "−0.3 to 0 eV": 0.44, "0 to 0.3 eV": 0.27, "0 to 1.5 eV": 0.26}, "shares_at_the_fermi_level_percent": {"Se 4p": 64, "Cr 3d": 20, "Ta 5d": 14, "the rest": 3}, "states_at_the_fermi_level_per_eV_per_atom_of_its_element": {"Cr 3d": 0.29, "Ta 5d": 0.4, "Se 4p": 0.31}}, "ground_state": {"method": "r²SCAN+rVV10", "program": "our DFT code", "energy_above_hull_meV_per_atom": 26, "magnetic_order": "ferromagnetic", "kind_of_order_is_decided_in_this_method": false}, "notes_on_the_results": {"notes": ["Part of Ta 5d lies far down, among the s bands, which pull its lower mark down to −9.4 eV, and can pull its centre too, which comes out at −3.59 eV, so neither is given as a value.", "Within 1.5 eV of the Fermi level the density of states, per eV and atom and averaged over about 0.1 eV, is highest (0.97) at −1.00 eV. Within 1.5 eV of the Fermi level it is lowest (0.13) at +0.60 eV.", "The remaining notes are on the crystal's structure and ground state.", "The magnetic order is undecided, since the lowest states are too close to rank with confidence."]}, "run_times": {"this_property": ["Our DFT code, r²SCAN+rVV10 single point with density of states (9 atoms, 500 k-points, 3,610-point k-mesh for the density of states, spin-polarised): 3.0 min on 16 vCPUs (AMD EPYC)."]}}